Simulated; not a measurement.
{"formula": "Ba2Ir2Ge2B", "space_group": "C2/m", "property": "plasma frequency and Fermi velocity", "method": {"name": "r²SCAN", "program": "The DFT code and BoltzTraP2 26.3.1", "known_error": "In our tests on 28 metals, its plasma frequencies missed the measured ones by 13% in the median and were mostly too high, most of all in the magnets Fe and FeSn, at 1.7 and 2.6 times the measured."}, "notes": ["BoltzTraP2 interpolated the bands from 947 irreducible k-points. The sums over the Fermi surface are at 300 K, without spin–orbit coupling. The plasma frequency is Drude's, unscreened. All electrons are taken to have one mean free path λ, which isn't calculated. Correlations that make electrons heavier are left out."], "structure": {"cell": {"a": 11.874, "b": 4.328, "c": 7.862, "beta": 125.55}, "sites": [["Ba", "4i", 0.4404, 0, 0.6799], ["Ir", "4i", 0.1851, 0, 0.0661], ["Ge", "4i", 0.2037, 0, 0.77], ["B", "2a", 0, 0, 0]], "relaxed_in": "r²SCAN", "starting_structure": "a calculated one from the Alexandria database"}, "values": {"plasma_frequency_eV": 3.06, "rms_fermi_velocity_1e5_m_per_s": 5.08, "resistivity_times_mean_free_path_1e-16_ohm_m2": 27.9, "lowest_plasma_frequency_eV": 1.77, "highest_plasma_frequency_eV": 4.24, "resistivity_times_mean_free_path_along_best_axis_1e-16_ohm_m2": 15.1, "resistivity_times_mean_free_path_along_worst_axis_1e-16_ohm_m2": 74.2}, "ground_state": {"method": "r²SCAN", "program": "dft", "energy_above_hull_meV_per_atom": 0, "magnetic_order": "none"}, "notes_on_the_results": {"notes": ["The plasma frequency is 4.24 eV along b, 2.64 normal to the bc plane and 1.77 along c, with a root mean square of 3.06. On their own k-mesh, these sums have 0.33 states per eV and atom at the Fermi level.", "The resistivity times λ is 15.1 × 10⁻¹⁶ Ω m² along b, 36.0 at 2° from the normal to the bc plane and 74.2 at 2° from c, with a harmonic mean of 27.9."]}, "run_times": {"this_property": ["r²SCAN single point with band energies, 5 runs (7 atoms, 288 k-points): from 10 s (bands at 128 k-points) to 19 s (bands at 947 k-points) on 16 vCPUs (AMD EPYC), summing to 63 s.", "BoltzTraP2, band interpolation and Boltzmann transport, 3 runs (7 atoms, 3 bands): from 2 s (128 irreducible k-points) to 7 s (947 irreducible k-points) on 4 vCPUs (AMD EPYC), summing to 11 s.", "Together these used 18 vCPU-minutes."]}}